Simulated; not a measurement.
{"property": "capture of carriers at a defect's level", "host": "crystalline InGaZnO₄, with Ga and Zn ordered in rows", "formula": "InGaZnO4", "space_group": "P2/m", "defect": "N on a site of O next to a vacancy of Zn", "symbol": "N_O–v_Zn", "level": "(+2/+1)", "method": "Every value is calculated by DFT, and not measured, in our plane-wave PAW DFT code. Each is under its method's name: the screened hybrid HSE06; DD-r²SCAN, which is r²SCAN with a share of 1/ε∞ = 0.247 of unscreened exact exchange; the middle-range hybrid HISS; or plain r²SCAN, whose gap is too narrow. The cell has 168 sites, on r²SCAN's lattice, with one mean-value k-point and smooth cutoffs centred on 510 eV (HSE06 and HISS) and 540 eV (DD-r²SCAN and r²SCAN). Each charge's start came from a search of many sites, shapes and spins in r²SCAN and HSE06, on an earlier build. HSE06 relaxed those starts. To find two states that a downhill path joins, one charge's structure is then given the other charge and relaxed. Each method relaxed both states at those spins, and followed each along the line through the minima, with closed shells kept unpolarised. Lower electronic states were searched for at both minima's structures, and not at the other points. The points take a looser SCF tolerance than the default, which moved a test's energy by under 0.2 meV. Where the carrier leaves its orbital on the defect, the difference of the two curves is extended as a straight line. Levels have Kumagai and Oba's correction (Phys. Rev. B 89, 195205), and count from that method's own band edges. The ions beyond the cell are added, as a second vibration that a point charge displaces, to the relaxation energies, Huang–Rhys factors, light, barriers and cross-sections. Cross-sections follow Alkauskas, Yan and Van de Walle (Phys. Rev. B 90, 075202), on each method's anharmonic curves. All take HSE06's electron–phonon coupling with the bands within 26 meV of the edge, uncorrected for the cell's charge, and a point charge's Sommerfeld factor at HSE06's harmonic mean mass. That analysis is by our own code. There is no spin–orbit coupling, dispersion term, vibrational entropy or narrowing of the gap by vibrations.", "lab_check": {"result": "This kind missed most of the marks that were set before it was compared with measurements. Only its levels passed. The figures are HSE06's, mostly for Si, Ge and GaN, and no gate oxide or silicon nitride was checked.", "levels": "Passed in HSE06 and DD-r²SCAN, and missed in the other two. 55 of 57 were found, and missed by 0.13 eV on average (10% of the gap), and by up to 0.67. DD-r²SCAN's missed by 0.13, HISS's by 0.18 and r²SCAN's by 0.28. Differences within a host missed by 0.14 eV, which is 90% of their mean size, though those over 0.2 eV had the right sign in 93% of pairs. The only three in oxides (Ga₂O₃ and ZnO) were all about 0.4 eV too shallow (34 to 71% of their depth). HSE06's gaps of GaN and AlN are 8% too narrow, and the other hybrids' 5 to 16% too wide. Oxides' gaps may be further off.", "relaxation_energies": "Missed. 20 were too large by 0.17 eV on average (53% of the measured mean), as an offset and not a factor, and the other hybrids' were larger still. In GaN about 0.07 eV of that comes from how the measured ones are defined. Changes within a host were good to 28%, and those over 0.1 eV had the right sign in 96% of pairs. Ten phonon energies were 37% too low, largely as they leave out the ions beyond the cell.", "light": "Missed. All 16 energies were too low, by 0.45 eV on average (17%; DD-r²SCAN's missed by 12% and HISS's by 11%) and by up to 1.3 in ZnO, though changes over 0.2 eV within a host all had the right sign. Ten widths in GaN were within 11% on average, but their order was unreliable.", "cross_sections": "Missed badly. 30 of 44 got a value. The 16 that release under three times their relaxation energy were off by a median factor of 10, and by up to 10⁵. The other 14 were off by a median factor of about 6,000, and by up to 10¹⁰ or more, nearly all too low, as were all 7 at attractive centres.", "barriers": "Missed. The cross-sections' own had a value for only 11, which missed by 0.02 eV on average, or as much as their size. Of the 16 classical barriers on the curves, 8 were under 0.1 eV, and the rest were 0.12 to 2.3 eV. So a high barrier or a small cross-section here doesn't show that the real capture is slow."}, "known_error": "A random sample, of 69 levels of 25 defects, was repeated in HSE06 in a cell about twice as large, at one k-point. In gaps over 2 eV the levels moved by 0.3% of the gap on average, the relaxation energies by 1.5% of their mean and the barriers by 5% of theirs. In narrower gaps those were 1.3%, 7% and 27%, the last mostly in a few cases. Cross-sections typically moved under twofold, but at worst by over 10⁵ (in Ge). By the later, fuller set of those repeats, about one in nine distances between the minima, and one in seven Huang–Rhys factors, moved by 10% or more. Searching 26 crossings in all coordinates changed their barriers by about 20% of their mean, and lowered 5 by over 0.1 eV. In a small cell, VASP's HSE06 repeated 172 sums of the two relaxation energies to 0.3% of their mean in the wider gaps, and to 0.5% in the narrower. In one more it ended in another electronic state, and was 55% higher. A barrier that rests on an extended curve is rough. Searching 61 defects again, with three times the random moves, found a lower state at 7 of their 183 stable charges (4%).", "definitions": "Q is the mass-weighted distance along the straight line from the higher charge's minimum (x = 0) to the lower's (x = 1). A charge's relaxation energy is its energy at the other's structure above its own minimum. Its phonon energy is from the cell's curvature along Q about that minimum, and its Huang–Rhys factor counts the phonons in its relaxation. A barrier on the curves is the least classical energy at which the two states meet, with the carrier at its band's edge. Tunnelling or a crossing off the line can make a real activation energy far lower, and a repulsive centre's field adds to it. Marcus's is (released − λ)²/4λ, for the mean relaxation energy λ, where the two are within twofold. A capture is inverted if it releases more than the final charge's relaxation energy. Light's energies are vertical ones, between the level and that band's edge. They're given where they lie in the gap and both charges keep the carrier on the defect, and don't show that it glows. A width is at half height, for a Gaussian. It takes one vibration along the line for all those in the cell, and so is narrower than they would give wherever soft and stiff ones both take part. A cross-section is for direct capture by many phonons alone, into one final structure, and is the coefficient over √(3kT/m), with the density-of-states mass. It leaves out capture through excited or hydrogen-like states, other vibrations, Auger capture and light, so a real one can be far larger. The carrier is taken to be in its band, though many oxides trap holes by themselves. A host's atom between the sites, with an empty site beside it, has sometimes just swung aside by about 1 Å, with its bonds whole. A small v is a vacancy.", "notes_with_values_in_HSE06_unless_they_name_another_method": ["Some of these results are doubtful; see the notes after them."], "band_gap_eV": {"HSE06": 3.02, "DD-r²SCAN": 4.08, "HISS": 4.04, "r²SCAN": 1.79}, "level_above_valence_band_eV": {"HSE06": 1.27, "DD-r²SCAN": 1.69, "HISS": 1.76, "r²SCAN": 0.33}, "distance_between_the_minima_u½Å": {"HSE06": 5.37, "DD-r²SCAN": 5.55, "HISS": 5.68, "r²SCAN": 5.03}, "longest_move_of_an_atom_Å": {"HSE06": 0.41, "DD-r²SCAN": 0.48, "HISS": 0.53, "r²SCAN": 0.37}, "part_of_each_relaxation_energy_from_ions_beyond_the_cell_eV": 0.26, "states": [{"charge": 2, "net_spin_μB": 1, "structure_in_HSE06": "One O lies between the sites, with 1 N at 1.13 Å, 6 O at 2.65 to 3.29 Å, 3 In at 2.95 to 3.16 Å, 1 Zn at 3.29 Å and 1 Ga at 3.33 Å. One N lies 0.92 Å from a 4-fold site of O, with 1 O at 1.13 Å. A 5-fold site of Zn is empty, 1.04 Å from the O and 1.23 Å from the N. A 4-fold site of O is empty, 1.10 Å from the O and 2.18 Å from the N. The two empty sites are 1.98 Å apart. Those two atoms are 1.13 Å apart. Of the host's other atoms, these have drawn together: In–O from 3.38 to 2.44 Å. Only an atom's twelve nearest neighbours are counted, and others may be as near as the last.", "relaxation_is_a_rough_one_from_an_extended_curve_in": "r²SCAN", "relaxation_energy_eV": {"HSE06": 1.5, "DD-r²SCAN": 1.65, "HISS": 1.9, "r²SCAN": 0.95}, "phonon_energy_meV": {"HSE06": 22, "DD-r²SCAN": 22, "HISS": 21, "r²SCAN": 20}, "Huang_Rhys_factor": {"HSE06": 61.0, "DD-r²SCAN": 68.0, "HISS": 80.0, "r²SCAN": 38.0}}, {"charge": 1, "net_spin_μB": 2, "structure_in_HSE06": "One O lies between the sites, with 1 N at 1.22 Å, 1 In at 2.39 Å, 4 O at 2.82 to 2.94 Å, 1 Ga at 2.92 Å and 1 Zn at 2.93 Å. One N lies 0.62 Å from a 4-fold site of O, with 1 O at 1.22 Å, 1 Ga at 2.13 Å and 1 Zn at 2.22 Å. A 5-fold site of Zn is empty, 1.32 Å from the O and 1.60 Å from the N. A 4-fold site of O is empty, 1.23 Å from the O and 2.46 Å from the N. The two empty sites are 1.98 Å apart. Those two atoms are 1.22 Å apart.", "relaxation_energy_eV": {"HSE06": 1.77, "DD-r²SCAN": 1.93, "HISS": 2.04, "r²SCAN": 1.44}, "phonon_energy_meV": {"HSE06": 25, "DD-r²SCAN": 26, "HISS": 26, "r²SCAN": 24}, "Huang_Rhys_factor": {"HSE06": 64.0, "DD-r²SCAN": 68.0, "HISS": 71.0, "r²SCAN": 53.0}}], "electron_capture": {"reaction": "N_O–v_Zn(+2) + e⁻ → N_O–v_Zn(+1)", "centre": "attractive", "energy_released_eV": {"HSE06": 1.75, "DD-r²SCAN": 2.39, "HISS": 2.28, "r²SCAN": 1.46}, "barrier_rests_on_an_extended_curve_in": "DD-r²SCAN and HISS", "barrier_on_the_curves_eV": {"HSE06": 0.0, "DD-r²SCAN": 0.04, "HISS": 0.01, "r²SCAN": 0.0}, "Marcus's_barrier_eV": {"HSE06": 0.0, "DD-r²SCAN": 0.05, "HISS": 0.01, "r²SCAN": 0.01}, "emitted_light_eV": {"DD-r²SCAN": 0.46, "HISS": 0.24}, "absorbed_light_that_frees_the_carrier_eV": {"DD-r²SCAN": 4.05}, "doubts_on_the_cross_section": "The coupling along the line is very weak, as it is where symmetry forbids it, so other vibrations, or a band just past the edge, may carry the capture. The coupling was taken at a minimum beyond the stretch over which the curves follow one orbital, so it may be another orbital's. An attractive centre often captures much faster through its hydrogen-like states.", "direct_multiphonon_cross_section_at_300_K_cm²": {"HSE06": 1e-15, "DD-r²SCAN": 3.5e-16, "HISS": 8e-16, "r²SCAN": 1e-15}, "its_range_among_the_hybrids_in_decades": 0.5, "in_HSE06": {"coupling_eV_per_u½Å": 0.0015, "coupling_taken_at": "N_O–v_Zn(+1)", "Sommerfeld_factor_at_300_K": 14.0, "coefficient_at_300_K_cm³_per_s": 2.3e-08, "cross_section_cm²": {"150 K": 2.5e-15, "450 K": 5.7e-16}, "its_activation_energy_near_300_K_eV": -0.04}}, "hole_capture": {"reaction": "N_O–v_Zn(+1) + h⁺ → N_O–v_Zn(+2)", "centre": "repulsive", "energy_released_eV": {"HSE06": 1.27, "DD-r²SCAN": 1.69, "HISS": 1.76, "r²SCAN": 0.33}, "barrier_rests_on_an_extended_curve_in": "HSE06 and DD-r²SCAN", "barrier_on_the_curves_eV": {"HSE06": 0.02, "DD-r²SCAN": 0.0, "HISS": 0.0}, "Marcus's_barrier_eV": {"HSE06": 0.02, "DD-r²SCAN": 0.0, "HISS": 0.01, "r²SCAN": 0.15}, "absorbed_light_that_frees_the_carrier_eV": {"DD-r²SCAN": 3.62, "HISS": 3.8, "r²SCAN": 1.77}, "direct_multiphonon_cross_section_at_300_K_cm²": {"HSE06": 1.1e-18, "DD-r²SCAN": 2.7e-18, "HISS": 2.6e-18, "r²SCAN": 9.6e-21}, "its_range_among_the_hybrids_in_decades": 0.4, "in_HSE06": {"coupling_eV_per_u½Å": 0.0072, "coupling_taken_at": "N_O–v_Zn(+2)", "Sommerfeld_factor_at_300_K": 0.00055, "coefficient_at_300_K_cm³_per_s": 9e-12, "cross_section_cm²": {"150 K": 9.6e-20, "450 K": 3.2e-18}, "its_activation_energy_near_300_K_eV": 0.08}}, "agreement_between_methods": {"the_level_lies": {"in the gap's lower half": "HSE06, DD-r²SCAN, HISS and r²SCAN"}, "the_lower_barrier_on_the_curves_is": {"neither, within 0.05 eV or both too high": "HSE06, DD-r²SCAN and HISS", "the electron's": "r²SCAN"}, "the_electron's_capture_is": {"not inverted": "HSE06", "inverted": "DD-r²SCAN, HISS and r²SCAN"}, "the_hole's_capture_is": {"not inverted": "HSE06, HISS and r²SCAN", "inverted": "DD-r²SCAN"}, "range_of_λ_among_the_hybrids_as_percent_of_its_mean": 19}, "atoms_in_HSE06": {"orbital_that_takes_the_carrier": "By Löwdin's projections at x = 0.5 and one k-point, which can make like atoms differ, it has 52% on N1 (mostly p) and 29% on O1 (mostly p), and 0% on the half of the atoms that is furthest from the defect.", "bonds_and_near_distances_that_change_most_Å_from_+2_to_+1": ["In3–O9 2.435 → 3.094", "In3–O1 2.954 → 2.393", "Ga1–N1 2.587 → 2.128", "O3–N1 2.943 → 3.265", "Zn1–N1 2.517 → 2.221", "O4–N1 2.680 → 2.957", "O2–N1 2.924 → 3.142", "In3–O8 2.425 → 2.255", "O1–N1 1.134 → 1.223"], "columns": "atom | place at x = 0, in Å from the defect's middle | move to x = 1, in Å | moments at x = 0 and 1, in μB | Bader charges likewise", "nearest_atoms": ["N1 | 0.71 -0.42 0.60 | 0.36 -0.12 0.05 | 0.52 0.97 | 0.40 -0.16", "O1 | 0.01 0.02 -0.18 | 0.35 -0.20 -0.10 | 0.35 0.66 | -0.48 -0.57", "O2 | -0.27 2.27 1.20 | -0.01 -0.02 0.02 | 0.00 0.00 | -1.32 -1.31", "O3 | -2.16 -0.86 1.08 | 0.01 0.01 0.00 | 0.00 0.00 | -1.32 -1.32", "O4 | -0.17 0.21 3.05 | -0.04 0.02 0.15 | 0.00 0.02 | -1.30 -1.32", "In1 | -2.18 -0.85 -2.28 | 0.04 0.01 -0.02 | 0.00 0.00 | 1.94 1.94", "In2 | -0.36 2.29 -2.30 | 0.02 -0.02 0.01 | 0.00 0.01 | 1.95 1.94", "In3 | 1.42 -0.88 -2.61 | 0.01 0.04 0.30 | 0.00 0.03 | 1.96 1.97", "Zn1 | 1.27 -2.86 0.76 | 0.00 0.12 0.02 | 0.03 0.08 | 1.34 1.35", "Ga1 | 3.16 0.36 0.83 | -0.14 -0.07 -0.01 | 0.03 0.09 | 1.94 1.96", "O5 | 1.22 1.14 -3.02 | 0.01 -0.02 -0.04 | 0.00 0.01 | -1.28 -1.29", "O6 | -1.93 1.09 -3.21 | 0.01 0.01 -0.01 | 0.00 0.00 | -1.31 -1.31", "O7 | -0.46 -1.68 -3.17 | 0.09 0.05 -0.03 | 0.00 0.00 | -1.30 -1.31", "O8 | 2.93 0.16 -1.03 | 0.09 0.04 -0.08 | 0.01 0.03 | -1.31 -1.32", "O9 | 1.26 -0.81 -5.04 | -0.01 0.03 -0.36 | 0.00 0.00 | -1.34 -1.34", "O10 | -1.93 -0.73 5.27 | -0.02 0.00 0.03 | 0.00 0.00 | -1.30 -1.30"]}, "curves_in_HSE06": {"columns": "x | Q in u½Å | the cell's energy in eV above its own minimum, of N_O–v_Zn(+2) | of N_O–v_Zn(+1). Brackets mark a point that the curve leaves out, as one charge's electrons are changing their state there or before it, and a dash one that wasn't obtained.", "points": ["-0.97 | -5.18 | 2.695 | –", "-0.78 | -4.18 | 1.478 | –", "-0.56 | -3.03 | 0.658 | –", "-0.31 | -1.68 | 0.175 | (2.144)", "0.00 | 0.00 | 0.000 | 1.506", "0.25 | 1.34 | 0.092 | 0.914", "0.50 | 2.68 | 0.352 | 0.440", "0.75 | 4.02 | 0.763 | 0.121", "1.00 | 5.37 | (1.244) | 0.000", "1.28 | 6.84 | (1.658) | 0.186", "1.48 | 7.97 | – | 0.639", "1.69 | 9.06 | – | 1.446", "1.88 | 10.08 | – | 2.656"]}, "host_crystal": {"primitive_cell_Å": ["6.6346 0.0248 0.0275", "-1.6479 2.8543 0.0000", "1.6985 0.9806 8.6074"], "supercell_matrix": [[-2, -3, 1], [0, 3, -1], [-1, -3, -1]], "nearest_image_Å": 13.2, "means_over_directions_in_r²SCAN": {"optical_permittivity": 4.05, "static_permittivity": 11.9, "mean_longitudinal_optical_phonon_meV": 70}, "masses_of_one_band_and_valley_in_HSE06": {"electron": {"density_of_states": 0.25, "harmonic_mean": 0.25}, "hole": {"density_of_states": 2.1, "harmonic_mean": 1.7}}}, "notes_on_the_results": {"notes_with_values_in_HSE06_unless_they_name_another_method": ["This N_O–v_Zn(+2) lies 0.69 eV above the lowest that was found at that charge, and so is metastable. The level between the two charges' lowest states is at 1.95 eV from the valence band's edge.", "The search for starts, in HSE06 or r²SCAN, met a state a little under its own lowest N_O–v_Zn(+2), at this charge or another, in which the host had rearranged further or another defect had formed. That state wasn't taken as a start.", "In HSE06 and DD-r²SCAN the carrier changes its orbital on the defect between the minima. The curves keep to one orbital, so barriers beyond that change are less sure."]}, "run_times": ["HSE06 relaxation and search for lower electronic states in our DFT code, 4 runs (167 atoms): 33 to 44 s each on one H100.", "HSE06 in our DFT code: both charges' relaxations, the points of both curves, and the searches for lower electronic states (167 atoms): 291 s on one H100.", "HSE06 relaxation of the perfect supercell, and band edges in the primitive cell, in our DFT code (168 atoms): 20 s on one H200.", "HSE06 electron–phonon couplings with the band edges in our DFT code (167 atoms): 197 s on one H100.", "DD-r²SCAN in our DFT code: both charges' relaxations, the points of both curves, and the searches for lower electronic states (167 atoms): 340 s on one H100.", "DD-r²SCAN relaxation of the perfect supercell, and band edges in the primitive cell, in our DFT code (168 atoms): 27 s on one H200.", "HISS in our DFT code: both charges' relaxations, the points of both curves, and the searches for lower electronic states (167 atoms): 369 s on one H100.", "HISS relaxation of the perfect supercell, and band edges in the primitive cell, in our DFT code (168 atoms): 41 s on one H200.", "r²SCAN in our DFT code: both charges' relaxations, the points of both curves, and the searches for lower electronic states (167 atoms): 1,391 s on 32 vCPUs (Intel Xeon 6975P-C).", "r²SCAN relaxation of the perfect supercell, and band edges in the primitive cell, in our DFT code (168 atoms): 18 s on 32 vCPUs (AMD EPYC)."]}